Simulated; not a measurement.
{"material": "amorphous Al₆₁B₁₆Zr₁₄Ca₉ oxide", "family": "silicate glasses and oxynitrides", "design": {"base": "Al", "second": "B", "second_percent": 16, "third": "Ca", "third_percent": 9, "fourth": "Zr", "fourth_percent": 14, "nitrogen": 0}, "nominal_atomic_percent": {"Al": 24.16, "B": 6.34, "Ca": 3.56, "O": 60.4, "Zr": 5.54}, "method": "The learned potential PET-MAD-S 1.6 cooled 6 melts of about 99 atoms (starting temperature 3200 to 3900 K) at 87 to 110 K/ps, with its pressure corrected to DFT's, to 45% of their starting temperature, and then to 300 K in a few ps. r²SCAN+rVV10 then relaxed each glass's atoms and volume at 0 K. Springs kept the hot anions from pairing. So fast a quench leaves more disorder than a real glass has, and the composition may really crystallise or unmix. VASP then calculated the cells in r²SCAN+rVV10 at one k-point, without spin. A cell counts as relaxed if no force is over 0.15 eV/Å. A learned potential proposes how the ions follow a strain or a field, and directions in which it slides are pinned. That can leave one cell's modulus a fifth too high. The moduli are Voigt's averages, an upper bound. Neighbours are counted within 1.32 times the cation's usual distance to its three nearest anions, and their means are over the cations. The mean bond length averages each kind of bond's median. The formation energy is from the elements' crystals and molecules, whose runs had their own cutoff and k-meshes, with no correction. The electrons' responses are plain r²SCAN's. The spectrum is of independent electrons on a finer mesh, with the empty bands raised by HSE06's shift. Tauc's line is fitted where α is 30,000 to 200,000 per cm, and no gap is given where it ends well below the cells' lowest transitions. The index is at 633 nm, from ε∞ in a finite field, with that spectrum's dispersion.", "check_against_measurements": {"summary": "Against measurements on dense films and bulk glasses of oxides and oxynitrides, this method's mean error, and its root-mean-square error in a change, were: density 1% low and 5% (45 cases); Young's modulus 18% low and 21% (29 cases); index 1% high and 3% (34 cases); dielectric constant κ 3% low and 37% (76 cases); Tauc gap 13% low and 23% (31 cases, and 1 with no value). Over amorphous materials of all sorts, they were 1% high and 2% for 50 bond lengths, and 1% high and 13% for 53 coordination numbers. No formation energy or thermal conductivity was compared.", "properties": {"density": {"bar": "met", "least_change_taken_as_resolved": "12%"}, "Young's modulus": {"bar": "missed, with an error in a change of 21% (23% among films), against a bar of 11% and 64% for predicting no change", "least_change_taken_as_resolved": "26%"}, "refractive index": {"bar": "missed, with an error in a change of 4.1% among films, against a bar of 3.5% and 19% for predicting no change", "least_change_taken_as_resolved": "7%"}, "dielectric constant κ": {"bar": "missed, with an error in a change of 37% (45% among films), against a bar of 15% and 90% for predicting no change", "least_change_taken_as_resolved": "45%"}, "Tauc gap": {"bar": "missed, with an error in a change of 23%, against a bar of 9% and 39% for predicting no change", "least_change_taken_as_resolved": "26%"}, "mean bond length": {"bar": "missed, with an error in a change of 2.7% among films, against a bar of 2% and 22% for predicting no change", "least_change_taken_as_resolved": "4%"}, "mean coordination number": {"bar": "missed, with an error in a change of 13% (15% among films), against a bar of 10% and 69% for predicting no change", "least_change_taken_as_resolved": "17%"}}}, "density_g_per_cm3": {"mean": 3.339, "standard_error": 0.035, "cells": 6}, "youngs_modulus_gpa": {"mean": 115.494, "standard_error": 2.078, "cells": 6}, "refractive_index": {"mean": 1.739, "standard_error": 0.01, "cells": 4}, "static_dielectric_constant": {"mean": 10.328, "standard_error": 0.884, "cells": 4}, "tauc_gap_ev": {"mean": 5.714, "standard_error": 0.087, "cells": 4}, "mean_coordination": {"mean": 4.657, "standard_error": 0.047, "cells": 6}, "mean_bond_length_angstrom": {"mean": 1.887, "standard_error": 0.008, "cells": 6}, "formation_energy_ev_per_atom": {"mean": -3.189, "standard_error": 0.008, "cells": 6}, "reuss_lower_bound_on_youngs_modulus_gpa": 103.505, "neighbours": {"Al": {"O": {"number": 4.528, "median_distance_angstrom": 1.804}}, "B": {"O": {"number": 3.053, "median_distance_angstrom": 1.382}}, "Ca": {"O": {"number": 6.19, "median_distance_angstrom": 2.396}}, "O": {"Al": {"number": 1.811, "median_distance_angstrom": 1.804}, "B": {"number": 0.322, "median_distance_angstrom": 1.382}, "Ca": {"number": 0.361, "median_distance_angstrom": 2.396}, "Zr": {"number": 0.558, "median_distance_angstrom": 2.115}}, "Zr": {"O": {"number": 6.091, "median_distance_angstrom": 2.115}}}, "spectrum": {"note": "Near and below the gap it includes the defect states that so fast a quench leaves.", "photon_energy_ev": [4.7, 5.2, 5.7, 6.2, 6.7, 7.2, 7.7, 8.2, 8.7], "epsilon_2": [0.0, 0.001, 0.025, 0.175, 0.539, 1.134, 1.516, 1.811, 2.093]}, "notes_on_the_results": {"remarks": ["HSE06's highest filled and lowest empty levels at Γ, which may be a defect's, lie 5.31, 5.72, 5.67, 5.06 eV apart in the cells. It puts the six levels on each side of the gap 1.22 eV further apart, on average, than r²SCAN does.", "Tauc's line is fitted to the cells' mean r²SCAN spectrum of independent electrons, raised by that much, where α is 30,000 to 200,000 cm⁻¹. α first reaches 10,000 cm⁻¹ at 5.95 eV and 100,000 cm⁻¹ at 6.80 eV.", "The cells' own indices are 1.742, 1.711, 1.751, 1.752, and those cells' mean density is 3.364 g/cm³."]}, "run_times": ["melt and quench on the learned potential PET-MAD-S 1.6 (with VASP's single points, to correct its pressure), 6 runs (96 to 101 atoms): 5,838 to 6,295 s each on 4 vCPUs (AMD EPYC).", "r²SCAN+rVV10 relaxation in VASP, 6 runs (96 to 101 atoms): 328 to 849 s each on 16 vCPUs (AMD EPYC).", "r²SCAN response to a field in VASP, 4 runs (98 to 101 atoms): 698 to 1,984 s each on 16 vCPUs (AMD EPYC, Intel Xeon).", "r²SCAN+rVV10 force constants in VASP, 4 runs (98 to 101 atoms): 457 to 849 s each on 16 vCPUs (AMD EPYC, Intel Xeon).", "r²SCAN+rVV10 elastic constants in VASP, 6 runs (96 to 101 atoms): 670 to 2,327 s each on 16 vCPUs (AMD EPYC, Intel Xeon).", "HSE06 levels in VASP, 4 runs (98 to 101 atoms): 133 to 155 s each on 16 vCPUs (AMD EPYC, Intel Xeon).", "r²SCAN optical spectrum in VASP, 4 runs (98 to 101 atoms): 398 to 856 s each on 16 vCPUs (AMD EPYC, Intel Xeon)."]}